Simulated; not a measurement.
{"formula": "SrWON2", "space_group": "P1", "property": "point defect", "of": {"defect": "O vacancy", "site": ["O", "1a", 0.4949, 0.0039, 0.036]}, "method": {"name": "HSE06 supercell at one k-point, with the atoms held where r²SCAN left them after a search in PBEsol, and corrected for its size", "program": "VASP 6.6.1, with our DFT code for the band gap and the permittivities, and pydefect 0.10.1 for the correction", "known_error": "Seven anion vacancies' levels were 0.5 eV from measured ones on average."}, "caution": "Some of these results are doubtful; see the notes after them.", "structure": {"cell": {"a": 5.613, "b": 5.664, "c": 9.802, "alpha": 74.53, "beta": 73.71, "gamma": 60.72}, "sites": [["Sr", "1a", 0, 0, 0], ["Sr", "1a", 0.2345, 0.2729, 0.2445], ["Sr", "1a", 0.4874, 0.5349, 0.4836], ["Sr", "1a", 0.7432, 0.7678, 0.7451], ["W", "1a", 0.1028, 0.1576, 0.6115], ["W", "1a", 0.386, 0.3946, 0.8575], ["W", "1a", 0.6352, 0.6164, 0.1075], ["W", "1a", 0.8409, 0.9211, 0.3731], ["O", "1a", 0.2469, 0.7507, 0.2658], ["O", "1a", 0.2693, 0.1867, 0.7797], ["O", "1a", 0.4949, 0.0039, 0.036], ["O", "1a", 0.773, 0.7159, 0.2675], ["N", "1a", 0.0091, 0.5044, 0.5214], ["N", "1a", 0.2609, 0.7146, 0.7431], ["N", "1a", 0.4762, 0.5272, 0.0013], ["N", "1a", 0.5114, 1.0057, 0.5053], ["N", "1a", 0.7396, 0.2472, 0.2466], ["N", "1a", 0.7596, 0.2258, 0.7665], ["N", "1a", 0.9836, 0.507, 1.0007], ["N", "1a", 0.9972, 0.029, 0.4967]], "relaxed_in": "r²SCAN", "starting_structure": "a calculated one from the Open Quantum Materials Database"}, "values": {"host_band_gap_eV": 1.41, "stable_charges": [2, 0], "further_charges_may_be_stable": true, "transition_levels": [{"charges": "+2/0", "above_valence_band_eV": 1.21, "below_conduction_band_eV": 0.2}]}, "ground_state": {"method": "r²SCAN", "program": "our DFT code", "energy_above_hull_meV_per_atom": 0, "magnetic_order": "none"}, "notes_on_the_results": {"notes": ["Charges from +2 to 0 were calculated, in a supercell of 60 atoms whose images lie 9.7 Å apart. There, at one mean-value k-point, away from Γ, VASP relaxed nine defect structures with PBEsol, and then, with r²SCAN, the best at each charge that the defect held. A relaxation stops, often at its first step in the second functional, once it is predicted to gain under 4 meV more in the first or 8 meV in the second, and that gain is counted. One that runs out of steps may have up to 50 meV left. The size correction (after Kumagai and Oba) uses a static permittivity of 26 to 74 by axis. Of three sites it is on the one that is lowest at a charge of +2, by 0.07 and 0.30 eV in PBEsol. Its other charges were started only there, and on another site its levels may differ. Of the four sites that O has, only three were calculated.", "VASP then ran HSE06 on three of the defect's structures and on the perfect cell, with the atoms held. Those are the states that were stable in r²SCAN or might become so, and the hybrid hasn't tested any other charge. The valence-band top is the perfect cell's highest level, moved by r²SCAN's step from its k-point to the true top, and the gap of 1.4 eV is HSE06's by our DFT code. These values leave out spin–orbit coupling, which narrows the ground state's gap by 0.02 eV.", "As the Fermi level rises through the gap, the defect's charge goes from +2 to 0. (+2/0) lies 1.21 eV above the valence-band top and 0.20 eV below the conduction-band bottom. It takes more than one electron at once (negative U), and there the charge +1 lies 0.17 eV higher. No negative state was found to be stable in the gap.", "Counting from the valence-band top, the study from r²SCAN's energies, in the same gap, has (+2/0) at 1.18 eV.", "At a charge of +2, its 2 nearest W (at first 1.93 to 2.35 Å away) move about 0.15 Å outwards. At a charge of 0, its 2 nearest W (at first 1.93 to 2.35 Å away) move about 0.15 Å outwards.", "No run was made at a negative charge, since the search stops where PBEsol shows no level of the defect's own for more electrons, so such a state isn't ruled out.", "The remaining notes are on the crystal's structure and ground state.", "At its size, the gap in r²SCAN is typically 20 to 40% too narrow, by our tests, and can be under half the real one."]}, "run_times": {"this_property": ["Our DFT code, r²SCAN single point (20 atoms, 32 k-points): 16 s on 4 vCPUs (AMD EPYC).", "Our DFT code, HSE06 single point with band energies (20 atoms, 75 k-points, bands at 1 k-point): 3.2 min on 32 vCPUs (AMD EPYC).", "Our DFT code, r²SCAN single point with band energies (20 atoms, 75 k-points, bands at 4 k-points): 12 s on 16 vCPUs (AMD EPYC).", "Our DFT code, r²SCAN DFPT Γ-point phonons, permittivity and Born charges with their ground state (20 atoms, 108 k-points, further k-points of its own for the field's response): 4.7 min on 16 vCPUs (AMD EPYC).", "pydefect, finite-size charge corrections, 10 runs: 2 to 3 s each on 4 vCPUs, summing to 21 s.", "Its runs, timed or not, include those on the perfect crystal, and the semilocal search for the defect's structures."]}}